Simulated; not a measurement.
{"material": "amorphous SiO₂/largely crystalline HfO₂ with an oxide layer of 75% La and 25% Al", "family": "dipole layers between amorphous silica and largely crystalline hafnia", "design": {"dopant": "La", "codopant": "Al", "share": 25}, "added_cations_1e14_per_cm2": {"Al": 1.81, "La": 5.44}, "method": "Learned potentials made this structure. NEP89 quenched the two films, and PET-MAD relaxed them, and then, with every mass set to 25 u, melted the middle of the stack at 5000 K, held it at 3200 K for 4.5 ps, cooled it to 1400 K in 9 ps and then to 100 K, and relaxed it. r²SCAN at 500 eV (PAW, Γ point, dipole correction) then relaxed it for up to 12 steps, towards 0.12 eV/Å. Atoms tagged 0 stayed where the potentials put them, and those tagged 2 moved as one body. The undoped stacks' and crystalline oxides' values were calculated beforehand in the DFT code, with the same PAW files. A threshold shift is the vacuum step of a blank, which is the same stack with a layer of HfO₂, less this stack's.", "check_against_measurements": "This method missed its check: for six elements, differences between mean shifts were 0.32 V off, where 0.25 was allowed and predicting no change gives 0.44. That supports a large change's direction, and not its size. The other quantities are unchecked. Measured with Al alone, in other stacks: +40 mV for each 10¹⁴/cm² (Suarez-Segovia et al., IEEE Electron Device Letters), and +0.12 V for 0.56 nm of its oxide (Zheng et al., IEEE Transactions on Electron Devices, 2022).", "limits": "There is no silicon channel, gate metal or fixed charge, and the layer was put at the interface by hand. The potentials have no explicit long-range electrostatics. PET-MAD's energies favour large dipoles more than r²SCAN's do, so it probably exaggerates differences between layers. The slab's free faces can set its gap. The melt's height is fixed by an assumed volume for each oxide, which the added thickness mostly repeats.", "note": "This is one small glass. Its step scatters from glass to glass by 0.6 to 1.2 V, depending on the layer, so only the mean of many is a prediction. A state's shares are as the DFT code divides it among the atoms, and another division would give other shares.", "zero_of_the_shifts": "The blank only adds HfO₂ to HfO₂, which should shift nothing, yet its vacuum step lies 0.26 ± 0.05 V from that of the stack with no layer, for an unknown cause. So the zero of these shifts is unsure by about that much, and those from the blank were mostly more negative than the measured ones.", "threshold_shift_of_all_cells_V": {"mean": -0.486, "standard_error": 0.073, "cells": 128, "mean_from_the_stack_with_no_layer": -0.221}, "r2SCAN": {"vacuum_step_hafnia_less_silica_eV": -0.53, "slab_gap_eV": 3.568, "highest_filled_state_shares": {"Si": 0.0, "O": 0.96, "Hf": 0.04, "La": 0.0, "Al": 0.0}, "lowest_empty_state_shares": {"Si": 0.01, "O": 0.31, "Hf": 0.02, "La": 0.66, "Al": 0.0}, "threshold_shift_V": -1.311, "largest_force_left_eV_per_angstrom": 0.057, "dopants": {"Al": {"effective_coordination_number": 3.98, "oxygen_bond_angstrom": 1.775, "share_of_its_oxygens_on_Si": 0.5, "share_of_its_oxygens_on_Hf": 0.38}, "La": {"effective_coordination_number": 5.0, "oxygen_bond_angstrom": 2.413, "share_of_its_oxygens_on_Si": 0.32, "share_of_its_oxygens_on_Hf": 0.79}}, "Si_O_Si_bridges": 41, "oxygens_on_one_Si": 14, "O_O_bonds": 0}, "structure_from_the_learned_potentials": {"cell_angstrom": [10.5, 10.5, 30.0], "elements": "Si O O O O Si Si O O O Si O Si O O Si Si O Si Si O O O O O O O Si O O Si O O O O O O O Si O Si Si O O Si O Si O O O O Si O O O O Si O O O Si O O Si O O Si O O Si Si Si O O O O Hf O O Hf Hf O O O O O Hf O O O O O Hf O O O Hf O O O O O O Hf O O Hf Hf Hf O O O O O Hf O O Hf Hf Hf O O Hf O O Hf O O O O Hf Hf O O Hf O Hf O Hf Hf O Hf Hf O La O O La O O La O O O La O O O Al O La Al O La", "tags": "11111010010010001101010101001101001111001001101010010010000111100101101111211121121112111212112221221111212212122111111222222121212211222212222211111111111111111111", "positions_angstrom": [[6.155, 6.438, 13.519], [5.693, 7.283, 12.229], [1.34, 9.562, 14.148], [7.014, 7.4, 14.486], [5.04, 5.585, 14.317], [1.683, 9.349, 6.207], [9.151, 6.93, 9.904], [3.358, 4.165, 8.803], [4.925, 0.256, 5.965], [9.107, 8.457, 10.541], [9.61, 0.079, 6.392], [5.833, 0.377, 8.432], [3.769, 2.081, 11.683], [0.012, 7.313, 9.084], [5.95, 8.423, 5.635], [5.747, 9.278, 8.702], [8.388, 2.242, 10.318], [3.577, 3.687, 12.069], [7.364, 8.308, 6.48], [6.63, 0.87, 12.188], [2.105, 6.207, 8.051], [1.188, 3.773, 12.973], [8.967, 1.576, 6.214], [7.018, 5.269, 12.764], [4.511, 8.769, 7.756], [5.486, 8.865, 10.197], [7.072, 8.589, 8.063], [4.584, 9.181, 6.162], [9.854, 2.234, 11.004], [2.94, 1.022, 12.533], [1.116, 0.447, 8.512], [5.373, 1.928, 11.918], [8.209, 4.13, 6.904], [3.106, 8.949, 5.484], [9.06, 3.913, 13.053], [4.371, 9.673, 18.087], [7.528, 0.944, 10.845], [5.873, 9.95, 12.482], [8.014, 2.541, 7.136], [8.266, 6.064, 8.804], [7.977, 7.196, 18.279], [0.682, 6.831, 7.679], [0.907, 7.991, 6.601], [1.111, 8.017, 11.43], [5.172, 8.702, 11.748], [1.533, 2.036, 8.497], [0.064, 9.189, 10.926], [8.243, 2.182, 8.708], [1.683, 4.851, 10.539], [2.145, 10.183, 7.519], [6.48, 2.259, 6.728], [10.492, 10.388, 13.727], [10.131, 0.107, 7.949], [10.202, 5.732, 7.023], [7.357, 1.453, 13.464], [7.892, 6.78, 6.31], [8.597, 5.654, 7.254], [3.987, 2.076, 7.537], [8.492, 9.428, 6.072], [9.102, 5.941, 11.202], [2.203, 4.602, 12.082], [3.313, 6.735, 10.258], [7.691, 3.664, 10.808], [5.31, 1.259, 7.169], [0.48, 10.253, 5.513], [3.494, 1.879, 10.116], [3.064, 2.584, 8.735], [0.95, 10.176, 9.96], [3.557, 8.64, 12.072], [2.675, 5.5, 9.37], [2.591, 7.4, 11.593], [8.287, 4.714, 11.903], [8.877, 0.057, 18.702], [1.554, 0.356, 18.692], [1.975, 9.299, 22.702], [3.196, 2.738, 19.988], [5.459, 2.567, 20.608], [8.558, 2.843, 18.686], [8.973, 9.299, 22.701], [6.103, 8.454, 15.936], [5.236, 9.679, 19.988], [3.725, 8.973, 24.515], [8.137, 5.596, 17.894], [10.327, 4.304, 16.337], [0.069, 10.415, 20.856], [1.971, 1.326, 22.501], [2.474, 9.396, 17.553], [2.601, 0.394, 16.158], [3.711, 0.104, 20.867], [5.474, 4.047, 22.701], [5.604, 1.224, 19.236], [8.975, 4.051, 22.704], [5.492, 6.213, 20.284], [4.266, 7.864, 20.32], [3.724, 1.28, 24.455], [0.223, 6.532, 24.465], [3.726, 10.412, 22.984], [0.608, 5.53, 20.756], [7.224, 6.531, 24.46], [1.975, 4.051, 22.699], [0.068, 9.314, 17.152], [7.13, 10.373, 20.854], [2.089, 7.736, 16.352], [8.479, 3.645, 16.945], [0.227, 3.721, 24.514], [4.528, 9.084, 14.897], [5.474, 7.826, 24.091], [0.223, 10.414, 22.985], [8.716, 10.459, 16.668], [7.223, 3.721, 24.516], [2.761, 5.652, 18.607], [0.223, 8.974, 24.514], [8.972, 1.327, 22.504], [3.715, 5.339, 20.951], [1.738, 1.416, 20.389], [5.192, 7.045, 16.897], [5.252, 4.238, 19.304], [8.707, 1.369, 20.313], [2.236, 6.619, 20.33], [8.973, 7.827, 24.091], [8.975, 6.578, 22.507], [3.726, 6.531, 24.463], [5.474, 2.575, 24.09], [5.472, 1.326, 22.504], [0.224, 1.281, 24.457], [3.298, 10.481, 14.26], [7.222, 8.972, 24.515], [6.637, 7.568, 19.142], [5.472, 6.574, 22.507], [1.658, 8.253, 19.229], [8.974, 2.576, 24.09], [1.973, 7.828, 24.094], [0.17, 1.499, 13.859], [7.167, 5.442, 20.94], [0.224, 5.166, 22.992], [5.475, 9.297, 22.698], [3.725, 5.164, 22.989], [7.225, 1.28, 24.461], [10.374, 9.224, 19.238], [7.225, 5.163, 22.989], [1.973, 6.578, 22.51], [1.974, 2.576, 24.086], [7.225, 10.414, 22.987], [3.724, 3.722, 24.514], [9.133, 4.718, 20.069], [7.362, 2.75, 20.898], [4.419, 1.619, 14.725], [1.097, 2.533, 16.053], [3.261, 3.435, 17.178], [9.396, 9.763, 14.79], [5.994, 3.24, 13.99], [6.691, 3.196, 16.185], [8.099, 8.132, 16.921], [9.368, 1.789, 16.365], [0.021, 7.779, 15.541], [0.038, 2.456, 20.347], [9.29, 7.531, 19.209], [2.473, 6.138, 12.668], [10.295, 2.747, 12.63], [6.755, 10.379, 16.427], [4.957, 1.513, 17.0], [3.492, 4.065, 18.859], [10.091, 10.039, 12.215], [3.553, 5.881, 16.224]]}, "structure_after_r2SCAN": {"cell_angstrom": [10.5, 10.5, 30.0], "elements": "Si O O O O Si Si O O O Si O Si O O Si Si O Si Si O O O O O O O Si O O Si O O O O O O O Si O Si Si O O Si O Si O O O O Si O O O O Si O O O Si O O Si O O Si O O Si Si Si O O O O Hf O O Hf Hf O O O O O Hf O O O O O Hf O O O Hf O O O O O O Hf O O Hf Hf Hf O O O O O Hf O O Hf Hf Hf O O Hf O O Hf O O O O Hf Hf O O Hf O Hf O Hf Hf O Hf Hf O La O O La O O La O O O La O O O Al O La Al O La", "tags": "11111010010010001101010101001101001111001001101010010010000111100101101111211121121112111212112221221111212212122111111222222121212211222212222211111111111111111111", "positions_angstrom": [[6.256, 6.573, 13.556], [5.705, 7.36, 12.267], [1.465, 9.734, 14.211], [7.129, 7.601, 14.438], [5.177, 5.735, 14.409], [1.683, 9.349, 6.207], [9.156, 6.957, 9.899], [3.358, 4.165, 8.803], [4.925, 0.256, 5.965], [9.126, 8.482, 10.55], [9.61, 0.079, 6.392], [5.833, 0.377, 8.432], [3.84, 2.177, 11.686], [0.012, 7.313, 9.084], [5.95, 8.423, 5.635], [5.747, 9.278, 8.702], [8.41, 2.297, 10.316], [3.613, 3.779, 12.036], [7.364, 8.308, 6.48], [6.66, 0.946, 12.192], [2.105, 6.207, 8.051], [1.232, 3.859, 13.016], [8.967, 1.576, 6.214], [7.109, 5.392, 12.792], [4.511, 8.769, 7.756], [5.528, 8.846, 10.189], [7.072, 8.589, 8.063], [4.584, 9.181, 6.162], [9.896, 2.312, 10.963], [3.026, 1.149, 12.588], [1.116, 0.447, 8.512], [5.443, 2.046, 11.921], [8.209, 4.13, 6.904], [3.106, 8.949, 5.484], [9.102, 3.951, 13.034], [4.386, 10.16, 18.248], [7.576, 0.998, 10.862], [5.879, 10.036, 12.427], [8.014, 2.541, 7.136], [8.266, 6.064, 8.804], [8.094, 7.522, 18.318], [0.682, 6.831, 7.679], [0.907, 7.991, 6.601], [1.136, 8.027, 11.397], [5.186, 8.763, 11.743], [1.533, 2.036, 8.497], [0.08, 9.211, 10.959], [8.243, 2.182, 8.708], [1.674, 4.874, 10.544], [2.145, 10.183, 7.519], [6.48, 2.259, 6.728], [10.584, 10.475, 13.775], [10.131, 0.107, 7.949], [10.202, 5.732, 7.023], [7.388, 1.485, 13.484], [7.892, 6.78, 6.31], [8.597, 5.654, 7.254], [3.987, 2.076, 7.537], [8.492, 9.428, 6.072], [9.159, 5.967, 11.189], [2.238, 4.673, 12.081], [3.332, 6.739, 10.226], [7.708, 3.717, 10.815], [5.31, 1.259, 7.169], [0.48, 10.253, 5.513], [3.521, 1.912, 10.128], [3.064, 2.584, 8.735], [0.944, 10.201, 9.969], [3.574, 8.691, 11.997], [2.675, 5.5, 9.37], [2.627, 7.44, 11.553], [8.323, 4.771, 11.901], [8.963, 0.446, 18.788], [1.592, 0.726, 18.865], [2.034, 9.769, 22.834], [3.226, 3.172, 20.058], [5.554, 3.061, 20.739], [8.699, 3.218, 18.753], [9.033, 9.769, 22.833], [6.343, 8.816, 15.838], [5.265, 10.172, 20.14], [3.785, 9.443, 24.647], [8.312, 5.927, 17.925], [10.428, 4.715, 16.268], [0.107, 10.843, 20.992], [2.03, 1.797, 22.633], [2.503, 9.799, 17.698], [2.625, 0.742, 16.241], [3.745, 0.576, 21.004], [5.533, 4.518, 22.833], [5.648, 1.708, 19.367], [9.034, 4.521, 22.836], [5.57, 6.662, 20.406], [4.386, 8.331, 20.418], [3.783, 1.75, 24.587], [0.282, 7.002, 24.598], [3.785, 10.882, 23.116], [0.664, 5.95, 20.882], [7.284, 7.001, 24.592], [2.035, 4.521, 22.831], [0.185, 9.681, 17.298], [7.19, 10.826, 20.97], [2.224, 8.087, 16.527], [8.629, 3.989, 17.006], [0.286, 4.191, 24.646], [4.666, 9.41, 14.912], [5.533, 8.297, 24.223], [0.283, 10.884, 23.117], [8.896, 10.82, 16.748], [7.282, 4.191, 24.648], [2.862, 6.056, 18.716], [0.283, 9.445, 24.646], [9.031, 1.797, 22.636], [3.792, 5.795, 21.088], [1.803, 1.847, 20.518], [5.429, 7.508, 16.887], [5.312, 4.686, 19.414], [8.793, 1.768, 20.411], [2.286, 7.004, 20.447], [9.033, 8.297, 24.224], [9.035, 7.048, 22.639], [3.785, 7.001, 24.595], [5.533, 3.046, 24.222], [5.531, 1.796, 22.636], [0.283, 1.751, 24.589], [3.352, 10.745, 14.383], [7.282, 9.442, 24.647], [6.758, 7.84, 19.177], [5.531, 7.044, 22.639], [1.716, 8.638, 19.368], [9.034, 3.046, 24.222], [2.033, 8.298, 24.227], [0.236, 1.594, 13.819], [7.214, 5.841, 21.076], [0.284, 5.636, 23.124], [5.534, 9.768, 22.831], [3.784, 5.635, 23.122], [7.284, 1.75, 24.594], [10.442, 9.627, 19.386], [7.284, 5.633, 23.121], [2.032, 7.048, 22.642], [2.034, 3.046, 24.219], [7.285, 10.884, 23.12], [3.783, 4.192, 24.647], [9.182, 5.102, 20.195], [7.461, 3.178, 20.97], [4.462, 1.922, 14.797], [1.224, 2.971, 15.843], [3.413, 3.853, 17.218], [9.502, 9.955, 14.9], [6.147, 3.357, 14.047], [6.88, 3.45, 16.23], [8.244, 8.433, 16.943], [9.584, 2.144, 16.414], [0.096, 7.953, 15.821], [0.101, 2.88, 20.497], [9.393, 7.904, 19.248], [2.535, 6.196, 12.642], [10.346, 2.808, 12.59], [6.922, 10.716, 16.482], [5.038, 1.833, 17.112], [3.576, 4.459, 18.915], [10.152, 10.028, 12.285], [3.763, 6.289, 16.349]]}, "run_times": ["melt and quench of 2 cells with the learned potential PET-MAD, 64 runs (164 atoms): 2,437 to 4,564 s each on 4 vCPUs (AMD EPYC, Intel Xeon).", "r²SCAN relaxation, 128 runs (164 atoms): 139 to 1,220 s each on 16 vCPUs (AMD EPYC, Intel Xeon).", "HSE06 single point, 4 runs (164 atoms): 522 to 1,167 s each on 16 vCPUs (AMD EPYC, Intel Xeon)."]}